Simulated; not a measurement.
{"formula": "BiFeO3", "space_group": "R3m", "property": "core-level shift in X-ray photoemission", "of": {"line": "O 1s", "reference": "IrO₂, in space group 136"}, "method": {"name": "r²SCAN without a U or spin–orbit coupling, with a core electron taken out of one atom in a supercell of 80 atoms, and the valence electrons relaxed (ΔSCF). Our own script subtracts the reference crystal's result", "program": "VASP 6.6.1, with our DFT code and pydefect 0.10.1 for a charged supercell's images", "known_error": "Our only tests on magnets were ten lines of Fe, Co, Ni, NiO, Co₃Sn₂S₂, CuBi₂O₄ and VN (to which r²SCAN gives moments), of which divalent Cu's lay 1.5 eV below the measured one, and the others from 0.7 below to 0.4 above, while in ionic oxides without moments most lines were about 1 eV too high."}, "notes": ["The spins were started in the crystal's antiferromagnetic order, but without its U. The reference, IrO₂, is calculated with no moments allowed, so any shift includes what the moments themselves do.", "The hole leaves the supercell charged. The screening part includes a correction of +0.28 eV for its periodic images, with the electrons' permittivity of 6.8 to 7.7 that our DFT code gives in PBEsol+U.", "Counted from the valence band's top, as the known error's measurements of such crystals are too, a shift tells as much of that top as of the atom's charge. Counted from the Fermi level, as most spectra are, the line would lie higher by up to that top's real distance from the conduction band. The top is r²SCAN's, whose error differs between kinds of state, so a small shift between two crystals with unlike tops may be the functional's.", "A positive shift is a higher binding energy than the reference's. The initial-state part is from the level's depth in the ground state, and the screening part is positive where the hole is screened less well than in the reference. Satellites, vibrations and surfaces are left out.", "The level's depth is from the crystal's own cell, and the screening part from two runs of the supercell with the same settings, with the hole and without. There the hole's atom is a species of its own, and the others may have softer PAW files.", "The reference was calculated at its measured structure.", "The remaining notes are on the crystal's structure and ground state.", "A real form can lie above another if it is made at high pressure or temperature. DFT can also misrank two forms, as r²SCAN puts rutile above anatase, and hcp Co above bcc.", "In our tests on oxides, the gap in r²SCAN with a U missed measured ones by 0.5 eV on average, and was about as often too wide as too narrow.", "r²SCAN+U can choose the wrong magnetic order, or give one to a crystal that really has none."], "values": {"binding_energy_from_the_valence_band_top_eV": 528.31, "binding_energy_shift_eV": -1.69, "initial_state_part_eV": -2.38, "screening_part_eV": 0.69, "counted_from": "the valence band's top", "reference_counted_from": "the Fermi level"}, "structure": {"cell": {"a": 5.625, "c": 7.113}, "sites": [["Bi", "3a", 0, 0, 0], ["Fe", "3a", 0, 0, 0.4245], ["O", "9b", 0.1575, 0.8425, 0.2181]], "relaxed_in": "r²SCAN+U (U = 2.5 eV on Fe)", "starting_structure": "a calculated one from the Materials Project"}, "ground_state": {"method": "r²SCAN+U", "program": "our DFT code", "energy_above_hull_meV_per_atom": 23, "magnetic_order": "antiferromagnetic"}, "notes_on_the_results": {"notes": ["The remaining notes are on the crystal's structure and ground state.", "Another structure of this formula, a measured one (COD 2102909) in space group R3c, lies 20 meV per atom below the crystal."]}, "run_times": {"this_property": ["Our DFT code, PBEsol+U DFPT permittivity and Born charges with their ground state (10 atoms, 5×5×5 k-mesh, 6×6×6 k-mesh for the field's response in a reduced basis, spin-polarised): 2.4 min on 16 vCPUs (AMD EPYC).", "pydefect, image-charge correction: 3 s on 4 vCPUs (Intel Xeon).", "Its runs, timed or not, include those on its reference."]}}